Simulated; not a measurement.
{"formula": "Si2As2O7", "space_group": "P-1", "property": "Bader charges", "method": {"name": "r²SCAN+rVV10, with Bader's analysis of the density", "program": "our DFT code", "known_error": "In our tests on over 100 crystals, our DFT code's and VASP's mean charges of an element differed by 0.01 e in the median, and by about 0.3 e at most, in perchlorates, where our DFT code's match a calculation with all the electrons."}, "notes": ["Sites are numbered by element in the order of the structure's list, and are given only where an element's atoms differ by 0.05 e or more.", "A Bader charge is not an oxidation state: in a salt it's usually smaller, and in an alloy it also counts how the atoms share the space.", "Our own script averages the atoms' charges, and gives any maximum of the density on a bond between two like atoms of a non-metal or metalloid to those atoms.", "The remaining notes are on the crystal's structure and ground state.", "The gap in r²SCAN+rVV10 is typically 20 to 30% too narrow, by our tests."], "caution": "The crystal's structure or ground state is in some doubt; see the notes after the results.", "values": {"mean_charges_e": {"Si": 3.34, "As": 1.92, "O": -1.5}, "charges_of_unlike_sites_e": {"O1": -1.48, "O2": -1.48, "O3": -1.46, "O4": -1.46, "O5": -1.5, "O6": -1.47, "O7": -1.48, "O8": -1.45, "O9": -1.68, "O10": -1.68, "O11": -1.47, "O12": -1.47, "O13": -1.47, "O14": -1.47}, "mean_basin_volumes_Å3": {"Si": 2.8, "As": 17.2, "O": 16.5}}, "structure": {"cell": {"a": 7.09, "b": 7.021, "c": 12.782, "alpha": 90.12, "beta": 98.9, "gamma": 92.16}, "sites": [["Si", "2i", -0.018, 0.2951, 0.1278], ["Si", "2i", 0.2431, 0.8419, 0.6168], ["Si", "2i", 0.3637, 0.7145, 0.4023], ["Si", "2i", 0.4082, 0.8251, 0.1886], ["As", "2i", -0.0056, 0.7515, 0.1119], ["As", "2i", 0.1945, 0.2832, 0.3657], ["As", "2i", 0.2402, 0.3091, 0.6655], ["As", "2i", 0.4401, 0.7531, 0.8479], ["O", "2i", -0.0473, 0.2868, 0.3903], ["O", "2i", 0.089, 0.4881, 0.8819], ["O", "2i", 0.0706, 0.2217, 0.0257], ["O", "2i", 0.2064, 0.8352, 0.8567], ["O", "2i", 0.1998, 0.0611, 0.64], ["O", "2i", 0.1532, 0.2647, 0.2254], ["O", "2i", 0.2135, 0.5377, 0.371], ["O", "2i", 0.2421, 0.7011, 0.1127], ["O", "2i", 0.3213, 0.8281, 0.5048], ["O", "2i", 0.3401, 0.8632, 0.3033], ["O", "2i", 0.4073, 0.7534, 0.7053], ["O", "2i", 0.4, 0.2988, 0.7883], ["O", "2i", 0.4158, 0.3552, 0.5804], ["O", "2i", 0.5545, -0.0204, 0.8716]], "relaxed_in": "r²SCAN+rVV10", "starting_structure": "a calculated one from the Materials Project"}, "ground_state": {"method": "r²SCAN+rVV10", "program": "our DFT code", "energy_above_hull_meV_per_atom": 56, "magnetic_order": "none"}, "notes_on_the_results": {"notes": ["The remaining notes are on the crystal's structure and ground state.", "The crystal's relaxation moved far from the starting structure."]}, "run_times": {"this_property": ["Our DFT code, r²SCAN+rVV10 single point with Bader charges (44 atoms, 72 k-points): 67 s on 16 vCPUs (Intel Xeon)."]}}